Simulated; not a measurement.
{"formula": "Ta5Nb2W5", "space_group": "C2/m", "property": "Bader charges", "method": {"name": "r²SCAN, with Bader's analysis of the density", "program": "our DFT code", "known_error": "In our tests on over 100 crystals, our DFT code's and VASP's mean charges of an element differed by 0.01 e in the median, and by about 0.3 e at most, in perchlorates, where our DFT code's match a calculation with all the electrons."}, "notes": ["Sites are numbered by element in the order of the structure's list, and are given only where an element's atoms differ by 0.05 e or more.", "A Bader charge is not an oxidation state: in a salt it's usually smaller, and in an alloy it also counts how the atoms share the space.", "Our own script averages the atoms' charges, and gives any maximum of the density on a bond between two like atoms of a non-metal or metalloid to those atoms.", "Electrons between the atoms, as in an electride, count as an atom's unless the density has a maximum there.", "The values leave out spin–orbit coupling."], "values": {"mean_charges_e": {"Ta": 0.43, "Nb": 0.46, "W": -0.61}, "charges_of_unlike_sites_e": {"Ta1": 0.48, "Ta2": 0.37, "Ta3": 0.46, "W1": -0.81, "W2": -0.5, "W3": -0.63}, "mean_basin_volumes_Å3": {"Ta": 15.8, "Nb": 14.9, "W": 18.9}}, "structure": {"cell": {"a": 9.705, "b": 4.572, "c": 9.742, "beta": 109.64}, "sites": [["Ta", "2a", 0, 0, 0], ["Ta", "4i", 0.1647, 0, 0.5028], ["Ta", "4i", 0.2517, 0, 0.2501], ["Nb", "4i", 0.0815, 0, 0.7534], ["W", "2d", 0, 0.5, 0.5], ["W", "4i", 0.3319, 0, 0.9969], ["W", "4i", 0.4193, 0, 0.7525]], "relaxed_in": "r²SCAN", "starting_structure": "a calculated one from the Alexandria database"}, "ground_state": {"method": "r²SCAN", "program": "our DFT code", "energy_above_hull_meV_per_atom": 30, "magnetic_order": "none"}, "run_times": {"this_property": ["Our DFT code, r²SCAN single point with Bader charges (12 atoms, 540 k-points): 26 s on 16 vCPUs (AMD EPYC)."]}}